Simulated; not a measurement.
{"material": "monolayer WSSe (Se side down) on Ir(111)", "family": "contacts to monolayer semiconductors", "design": {"channel": "Se-down-WSSe", "contact": "Ir", "face": null}, "system": "monolayer WSSe (Se side down) on Ir(111)", "channel": "WSSe (Se side down)", "contact": "Ir", "contact_structure": "fcc", "contact_face": "(111)", "method": "One unstrained sheet on a slab of the contact, relaxed in r²SCAN+rVV10 by our DFT code, with 0.1 eV of Gaussian smearing, from a structure that the learned potential PET-MAD had chosen and relaxed. The free sheet's HSE06 band edges, with spin–orbit shifts from r²SCAN in VASP, are placed by the electrostatic potential at the sheet's innermost atoms. The values are the cells' weighted mean.", "check_against_measurements": {"summary": "Against published spectra of 18 monolayers on clean conductors (such as those of Bruix et al.), hole barriers were 0.20 eV off (root mean square, and 0.64 at worst), and the change from one channel to another 0.13 eV off, while three monolayer transistors' electron barriers (Xing et al. and Liu et al.) were 0.16 to 0.63 eV under the calculated ones. The change from one contact to another is much less sure: in those spectra it was 0.23 eV off, no better than predicting no change (0.20), and in devices, mostly of thicker flakes that were calculated as one sheet, it was 0.34 eV off against 0.42, a gain that rests on one laboratory's series, with only 5 of 14 large calculated changes measured at half their size or more. One more measured contact gave no result, as its relaxation didn't settle. A later comparison, with one spectrum each of MoSSe, WSSe, PtTe₂, phosphorene, arsenene and PbI₂ (such as that of Sakano et al.), was worse: their hole barriers were 0.38 eV off (0.73 for phosphorene), and a change of channel 0.41 eV, against 0.73 for predicting none. Beyond those, only the dichalcogenides of Mo and W, PtSe₂, InSe and GaSe were compared. The other properties, the metallic compounds and most of the other contacts weren't.", "properties": {"electron barrier": {"bar": "missed, with an error of 0.23 eV in a change of contact in spectra, against 0.20 for predicting no change, though it met the bar in devices and, over all the spectra, for a change of channel", "least_change_taken_as_resolved": "0.45 eV"}, "hole barrier": {"bar": "missed, with an error of 0.23 eV in a change of contact in spectra, against 0.20 for predicting no change, though it met the bar in devices and, over all the spectra, for a change of channel", "least_change_taken_as_resolved": "0.45 eV"}}, "failed": {"a barrier's change between two contacts, against spectra": "an error in a change of 0.23 eV, against a bar of 0.40 and 0.20 for predicting no change, though it beat that against devices"}}, "limits": "This is an ideal, clean and static contact to an undoped sheet, unlike a metal that is evaporated straight onto one. The free sheet's edges are moved rigidly, which leaves out the contact's screening of the gap and the mixing of their states. Barriers read from transistors can be far lower. Only pure Fe, Co and Ni have spin, and no charge density wave is looked for, though a contact's free top layer can relax into one. The sheet can shift one thin slab's work function by up to about 0.3 eV.", "notes": ["its edges are moved with the potential at its middle, so once carriers enter a band that lies on one side, the barriers can be off by about 0.3 eV"], "caution": "Some of these results are doubtful; see the notes after them.", "definitions": "The electron barrier is the sheet's conduction edge less the Fermi level, and the hole barrier the Fermi level less its valence edge. The spacing is between the two facing planes of atoms. The work of separation parts the two without letting either relax.", "free_sheet": {"structure": "Janus 2H", "lattice_A": [3.233, 3.233], "ionisation_energy_eV": 5.216, "electron_affinity_eV": 3.286}, "values": {"electron_barrier_eV": 1.154, "hole_barrier_eV": 0.776, "work_function_of_slab_underside_eV": 5.644, "vacuum_level_change_on_adding_sheet_eV": -0.5, "rigid_work_of_separation_J_per_m2": 0.887, "spacing_between_outer_planes_A": 2.603}, "cells": [{"contact_thickness": "4 planes", "contact_strains": [-0.0076, -0.0076], "area_A2": 81.47, "weight": 0.5, "values": {"electron_barrier_eV": 1.151, "hole_barrier_eV": 0.779, "work_function_of_slab_underside_eV": 5.605, "vacuum_level_change_on_adding_sheet_eV": -0.459, "rigid_work_of_separation_J_per_m2": 0.844, "spacing_between_outer_planes_A": 2.619}, "largest_force_eV_per_A": 0.016, "structure_from_learned_potential": {"cell_A": [[9.699, 0.0, 0.0], [-4.849, 8.4, 0.0], [0.0, 0.0, 26.471]], "symbols": ["W", "S", "Se", "W", "S", "Se", "W", "S", "Se", "W", "S", "Se", "W", "S", "Se", "W", "S", "Se", "W", "S", "Se", "W", "S", "Se", "W", "S", "Se", "Ir", "Ir", "Ir", "Ir", "Ir", "Ir", "Ir", "Ir", "Ir", "Ir", "Ir", "Ir", "Ir", "Ir", "Ir", "Ir", "Ir", "Ir", "Ir", "Ir", "Ir", "Ir", "Ir", "Ir", "Ir", "Ir", "Ir", "Ir", "Ir", "Ir", "Ir", "Ir", "Ir", "Ir", "Ir", "Ir", "Ir", "Ir", "Ir", "Ir", "Ir", "Ir", "Ir", "Ir", "Ir", "Ir", "Ir", "Ir", "Ir", "Ir", "Ir", "Ir"], "positions_A": [[6.212, 1.506, 17.93], [6.204, 3.365, 19.47], [6.203, 3.396, 16.213], [4.582, 4.285, 17.928], [4.573, 6.147, 19.47], [4.537, 6.137, 16.213], [2.956, 7.067, 17.929], [2.965, 8.944, 19.466], [2.968, 8.961, 16.237], [9.44, 1.477, 17.94], [9.434, 3.35, 19.467], [9.451, 3.332, 16.238], [7.814, 4.293, 17.927], [7.818, 6.16, 19.458], [7.796, 6.16, 16.229], [6.182, 7.078, 17.928], [6.214, 8.942, 19.467], [6.204, 8.937, 16.236], [12.691, 1.479, 17.929], [12.679, 3.338, 19.472], [12.698, 3.322, 16.216], [11.065, 4.259, 17.93], [11.042, 6.136, 19.462], [11.05, 6.108, 16.223], [9.44, 7.082, 17.915], [9.453, 8.944, 19.462], [9.472, 8.973, 16.222], [0.008, 0.006, 13.549], [2.597, 0.64, 13.556], [0.735, 2.597, 13.56], [-1.107, 4.527, 13.547], [-2.962, 6.453, 13.561], [5.197, 1.274, 13.59], [3.331, 3.24, 13.705], [1.49, 5.204, 13.585], [-0.379, 7.11, 13.527], [7.833, 1.93, 13.552], [5.984, 3.85, 13.677], [4.129, 5.836, 13.677], [2.234, 7.765, 13.551], [3.73, 7.323, 11.378], [-3.357, 7.969, 11.378], [-0.373, 1.508, 11.378], [7.461, 3.446, 11.378], [5.596, 5.384, 11.378], [4.103, 0.215, 11.378], [2.238, 2.154, 11.378], [0.373, 4.092, 11.378], [-1.492, 6.03, 11.378], [6.715, 0.862, 11.378], [4.85, 2.8, 11.378], [2.984, 4.738, 11.378], [1.119, 6.677, 11.378], [2.611, 6.246, 9.189], [5.222, 6.892, 9.189], [8.207, 0.431, 9.189], [6.342, 2.369, 9.189], [4.476, 4.308, 9.189], [-1.865, 7.538, 9.189], [1.119, 1.077, 9.189], [-0.746, 3.015, 9.189], [-2.611, 4.954, 9.189], [0.746, 8.184, 9.189], [3.73, 1.723, 9.189], [1.865, 3.661, 9.189], [0.0, 5.6, 9.189], [1.492, 5.169, 7.0], [4.103, 5.815, 7.0], [2.238, 7.753, 7.0], [5.222, 1.292, 7.0], [3.357, 3.231, 7.0], [-2.984, 6.461, 7.0], [-4.85, 8.4, 7.0], [7.834, 1.938, 7.0], [5.969, 3.877, 7.0], [-0.373, 7.107, 7.0], [2.611, 0.646, 7.0], [0.746, 2.584, 7.0], [-1.119, 4.523, 7.0]]}, "structure_after_dft": {"cell_A": [[9.699, 0.0, 0.0], [-4.849, 8.4, 0.0], [0.0, 0.0, 26.471]], "symbols": ["W", "S", "Se", "W", "S", "Se", "W", "S", "Se", "W", "S", "Se", "W", "S", "Se", "W", "S", "Se", "W", "S", "Se", "W", "S", "Se", "W", "S", "Se", "Ir", "Ir", "Ir", "Ir", "Ir", "Ir", "Ir", "Ir", "Ir", "Ir", "Ir", "Ir", "Ir", "Ir", "Ir", "Ir", "Ir", "Ir", "Ir", "Ir", "Ir", "Ir", "Ir", "Ir", "Ir", "Ir", "Ir", "Ir", "Ir", "Ir", "Ir", "Ir", "Ir", "Ir", "Ir", "Ir", "Ir", "Ir", "Ir", "Ir", "Ir", "Ir", "Ir", "Ir", "Ir", "Ir", "Ir", "Ir", "Ir", "Ir", "Ir", "Ir"], "positions_A": [[6.221, 1.504, 17.923], [6.218, 3.366, 19.452], [6.199, 3.403, 16.211], [4.584, 4.286, 17.933], [4.572, 6.158, 19.452], [4.531, 6.13, 16.21], [2.952, 7.075, 17.922], [2.97, 8.946, 19.456], [2.968, 8.964, 16.209], [9.443, 1.476, 17.932], [9.435, 3.346, 19.453], [9.461, 3.326, 16.206], [7.824, 4.295, 17.915], [7.824, 6.165, 19.434], [7.783, 6.159, 16.196], [6.186, 7.084, 17.916], [6.214, 8.942, 19.454], [6.21, 8.937, 16.206], [12.69, 1.472, 17.921], [12.675, 3.331, 19.455], [12.708, 3.322, 16.215], [11.061, 4.256, 17.922], [11.034, 6.136, 19.438], [11.059, 6.094, 16.2], [9.44, 7.08, 17.887], [9.459, 8.936, 19.438], [9.482, 8.989, 16.2], [0.008, 0.009, 13.554], [2.593, 0.64, 13.56], [0.728, 2.594, 13.569], [-1.11, 4.519, 13.543], [-2.956, 6.45, 13.568], [5.197, 1.266, 13.598], [3.329, 3.236, 13.68], [1.488, 5.206, 13.593], [-0.376, 7.107, 13.523], [7.838, 1.922, 13.559], [5.988, 3.846, 13.662], [4.132, 5.838, 13.664], [2.243, 7.766, 13.55], [3.73, 7.323, 11.387], [-3.357, 7.969, 11.387], [-0.373, 1.508, 11.387], [7.461, 3.446, 11.387], [5.596, 5.384, 11.387], [4.103, 0.215, 11.387], [2.238, 2.154, 11.387], [0.373, 4.092, 11.387], [-1.492, 6.03, 11.387], [6.715, 0.862, 11.387], [4.85, 2.8, 11.387], [2.984, 4.738, 11.387], [1.119, 6.677, 11.387], [2.611, 6.246, 9.198], [5.222, 6.892, 9.198], [8.207, 0.431, 9.198], [6.342, 2.369, 9.198], [4.476, 4.308, 9.198], [-1.865, 7.538, 9.198], [1.119, 1.077, 9.198], [-0.746, 3.015, 9.198], [-2.611, 4.954, 9.198], [0.746, 8.184, 9.198], [3.73, 1.723, 9.198], [1.865, 3.661, 9.198], [0.0, 5.6, 9.198], [1.492, 5.169, 7.013], [4.103, 5.815, 7.013], [2.238, 7.753, 7.013], [5.222, 1.292, 7.013], [3.357, 3.231, 7.013], [-2.984, 6.461, 7.013], [-4.85, 8.4, 7.013], [7.834, 1.938, 7.013], [5.969, 3.877, 7.013], [-0.373, 7.107, 7.013], [2.611, 0.646, 7.013], [0.746, 2.584, 7.013], [-1.119, 4.523, 7.013]]}}, {"contact_thickness": "5 planes", "contact_strains": [-0.0076, -0.0076], "area_A2": 81.47, "weight": 0.5, "values": {"electron_barrier_eV": 1.156, "hole_barrier_eV": 0.774, "work_function_of_slab_underside_eV": 5.682, "vacuum_level_change_on_adding_sheet_eV": -0.541, "rigid_work_of_separation_J_per_m2": 0.93, "spacing_between_outer_planes_A": 2.587}, "largest_force_eV_per_A": 0.034, "structure_from_learned_potential": {"cell_A": [[9.699, 0.0, 0.0], [-4.849, 8.4, 0.0], [0.0, 0.0, 28.702]], "symbols": ["W", "S", "Se", "W", "S", "Se", "W", "S", "Se", "W", "S", "Se", "W", "S", "Se", "W", "S", "Se", "W", "S", "Se", "W", "S", "Se", "W", "S", "Se", "Ir", "Ir", "Ir", "Ir", "Ir", "Ir", "Ir", "Ir", "Ir", "Ir", "Ir", "Ir", "Ir", "Ir", "Ir", "Ir", "Ir", "Ir", "Ir", "Ir", "Ir", "Ir", "Ir", "Ir", "Ir", "Ir", "Ir", "Ir", "Ir", "Ir", "Ir", "Ir", "Ir", "Ir", "Ir", "Ir", "Ir", "Ir", "Ir", "Ir", "Ir", "Ir", "Ir", "Ir", "Ir", "Ir", "Ir", "Ir", "Ir", "Ir", "Ir", "Ir", "Ir", "Ir", "Ir", "Ir", "Ir", "Ir", "Ir", "Ir", "Ir", "Ir", "Ir", "Ir", "Ir"], "positions_A": [[4.278, 3.428, 20.16], [4.273, 5.287, 21.701], [4.274, 5.321, 18.445], [2.651, 6.208, 20.16], [2.637, 8.07, 21.701], [2.604, 8.059, 18.445], [1.021, 8.989, 20.159], [1.029, 10.865, 21.696], [1.031, 10.883, 18.466], [7.503, 3.402, 20.17], [7.5, 5.275, 21.697], [7.516, 5.259, 18.467], [5.879, 6.219, 20.158], [5.882, 8.085, 21.689], [5.854, 8.087, 18.455], [4.244, 9.002, 20.159], [4.276, 10.867, 21.698], [4.261, 10.862, 18.466], [10.755, 3.402, 20.159], [10.746, 5.26, 21.702], [10.77, 5.244, 18.447], [9.132, 6.182, 20.16], [9.106, 8.059, 21.691], [9.118, 8.028, 18.451], [7.503, 9.003, 20.142], [7.518, 10.865, 21.69], [7.535, 10.893, 18.454], [0.027, -0.011, 15.811], [2.609, 0.649, 15.766], [0.736, 2.576, 15.791], [-1.129, 4.532, 15.796], [-2.973, 6.463, 15.788], [5.22, 1.305, 15.791], [3.333, 3.214, 15.82], [1.463, 5.176, 15.941], [-0.375, 7.141, 15.828], [7.844, 1.943, 15.791], [5.968, 3.868, 15.791], [4.114, 5.785, 15.924], [2.263, 7.774, 15.932], [3.73, 7.323, 13.629], [-3.357, 7.969, 13.629], [-0.373, 1.508, 13.629], [7.461, 3.446, 13.629], [5.596, 5.384, 13.629], [4.103, 0.215, 13.629], [2.238, 2.154, 13.629], [0.373, 4.092, 13.629], [-1.492, 6.03, 13.629], [6.715, 0.862, 13.629], [4.85, 2.8, 13.629], [2.984, 4.738, 13.629], [1.119, 6.677, 13.629], [2.611, 6.246, 11.405], [5.222, 6.892, 11.405], [8.207, 0.431, 11.405], [6.342, 2.369, 11.405], [4.476, 4.308, 11.405], [-1.865, 7.538, 11.405], [1.119, 1.077, 11.405], [-0.746, 3.015, 11.405], [-2.611, 4.954, 11.405], [0.746, 8.184, 11.405], [3.73, 1.723, 11.405], [1.865, 3.661, 11.405], [0.0, 5.6, 11.405], [1.492, 5.169, 9.179], [4.103, 5.815, 9.179], [2.238, 7.753, 9.179], [5.222, 1.292, 9.179], [3.357, 3.231, 9.179], [-2.984, 6.461, 9.179], [-4.85, 8.4, 9.179], [7.834, 1.938, 9.179], [5.969, 3.877, 9.179], [-0.373, 7.107, 9.179], [2.611, 0.646, 9.179], [0.746, 2.584, 9.179], [-1.119, 4.523, 9.179], [0.373, 4.092, 7.0], [2.984, 4.738, 7.0], [1.119, 6.677, 7.0], [4.103, 0.215, 7.0], [2.238, 2.154, 7.0], [5.596, 5.384, 7.0], [3.73, 7.323, 7.0], [6.715, 0.862, 7.0], [4.85, 2.8, 7.0], [-1.492, 6.03, 7.0], [-3.357, 7.969, 7.0], [-0.373, 1.508, 7.0], [7.461, 3.446, 7.0]]}, "structure_after_dft": {"cell_A": [[9.699, 0.0, 0.0], [-4.849, 8.4, 0.0], [0.0, 0.0, 28.702]], "symbols": ["W", "S", "Se", "W", "S", "Se", "W", "S", "Se", "W", "S", "Se", "W", "S", "Se", "W", "S", "Se", "W", "S", "Se", "W", "S", "Se", "W", "S", "Se", "Ir", "Ir", "Ir", "Ir", "Ir", "Ir", "Ir", "Ir", "Ir", "Ir", "Ir", "Ir", "Ir", "Ir", "Ir", "Ir", "Ir", "Ir", "Ir", "Ir", "Ir", "Ir", "Ir", "Ir", "Ir", "Ir", "Ir", "Ir", "Ir", "Ir", "Ir", "Ir", "Ir", "Ir", "Ir", "Ir", "Ir", "Ir", "Ir", "Ir", "Ir", "Ir", "Ir", "Ir", "Ir", "Ir", "Ir", "Ir", "Ir", "Ir", "Ir", "Ir", "Ir", "Ir", "Ir", "Ir", "Ir", "Ir", "Ir", "Ir", "Ir", "Ir", "Ir", "Ir", "Ir"], "positions_A": [[4.287, 3.422, 20.133], [4.286, 5.287, 21.663], [4.274, 5.331, 18.427], [2.654, 6.209, 20.147], [2.636, 8.082, 21.663], [2.599, 8.055, 18.429], [1.014, 8.997, 20.134], [1.033, 10.868, 21.667], [1.032, 10.886, 18.415], [7.504, 3.402, 20.146], [7.5, 5.273, 21.667], [7.524, 5.254, 18.414], [5.892, 6.226, 20.131], [5.888, 8.094, 21.649], [5.841, 8.09, 18.405], [4.251, 9.013, 20.13], [4.278, 10.87, 21.666], [4.26, 10.862, 18.414], [10.755, 3.392, 20.132], [10.741, 5.253, 21.664], [10.78, 5.244, 18.431], [9.124, 6.179, 20.134], [9.097, 8.059, 21.65], [9.125, 8.012, 18.409], [7.503, 9.004, 20.101], [7.524, 10.859, 21.65], [7.548, 10.908, 18.407], [0.032, -0.014, 15.82], [2.61, 0.647, 15.759], [0.73, 2.578, 15.796], [-1.136, 4.531, 15.81], [-2.974, 6.455, 15.789], [5.226, 1.308, 15.797], [3.329, 3.207, 15.83], [1.461, 5.173, 15.92], [-0.378, 7.146, 15.837], [7.846, 1.947, 15.804], [5.972, 3.861, 15.803], [4.118, 5.783, 15.908], [2.263, 7.776, 15.914], [3.73, 7.323, 13.632], [-3.357, 7.969, 13.632], [-0.373, 1.508, 13.632], [7.461, 3.446, 13.632], [5.596, 5.384, 13.632], [4.103, 0.215, 13.632], [2.238, 2.154, 13.632], [0.373, 4.092, 13.632], [-1.492, 6.03, 13.632], [6.715, 0.862, 13.632], [4.85, 2.8, 13.632], [2.984, 4.738, 13.632], [1.119, 6.677, 13.632], [2.611, 6.246, 11.422], [5.222, 6.892, 11.422], [8.207, 0.431, 11.422], [6.342, 2.369, 11.422], [4.476, 4.308, 11.422], [-1.865, 7.538, 11.422], [1.119, 1.077, 11.422], [-0.746, 3.015, 11.422], [-2.611, 4.954, 11.422], [0.746, 8.184, 11.422], [3.73, 1.723, 11.422], [1.865, 3.661, 11.422], [0.0, 5.6, 11.422], [1.492, 5.169, 9.201], [4.103, 5.815, 9.201], [2.238, 7.753, 9.201], [5.222, 1.292, 9.201], [3.357, 3.231, 9.201], [-2.984, 6.461, 9.201], [-4.85, 8.4, 9.201], [7.834, 1.938, 9.201], [5.969, 3.877, 9.201], [-0.373, 7.107, 9.201], [2.611, 0.646, 9.201], [0.746, 2.584, 9.201], [-1.119, 4.523, 9.201], [0.373, 4.092, 7.026], [2.984, 4.738, 7.026], [1.119, 6.677, 7.026], [4.103, 0.215, 7.026], [2.238, 2.154, 7.026], [5.596, 5.384, 7.026], [3.73, 7.323, 7.026], [6.715, 0.862, 7.026], [4.85, 2.8, 7.026], [-1.492, 6.03, 7.026], [-3.357, 7.969, 7.026], [-0.373, 1.508, 7.026], [7.461, 3.446, 7.026]]}}], "notes_on_the_results": {"notes": ["the sheet is polar, so its ionisation energy and affinity are those of the side that faces the contact; on the free sheet's far side the vacuum level differs from that side's by +0.71 eV, in r²SCAN", "some of the sheet's atoms lie about a bond's length from the contact's, so mixed states may lie in its gap"]}, "run_times": ["starting structure from the learned potential PET-MAD, 2 runs (79 to 92 atoms): 47 to 66 s each on 16 vCPUs (AMD EPYC).", "r²SCAN+rVV10 relaxation in our DFT code, 2 runs (79 to 92 atoms): 491 to 821 s each on 16 vCPUs (Intel Xeon).", "r²SCAN+rVV10 single point in our DFT code, 2 runs (79 to 92 atoms): 225 to 245 s each on 60 vCPUs (Intel Xeon).", "r²SCAN+rVV10 single points on the whole and its two parts in our DFT code, 2 runs (79 to 92 atoms): 151 to 258 s each on 16 vCPUs (AMD EPYC, Intel Xeon)."]}